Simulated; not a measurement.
{"formula": "La2IrAuGa", "space_group": "P2_1/m", "property": "plasma frequency and Fermi velocity", "method": {"name": "r²SCAN", "program": "The DFT code and BoltzTraP2 26.3.1", "known_error": "In our tests on 28 metals, its plasma frequencies missed the measured ones by 13% in the median and were mostly too high, most of all in the magnets Fe and FeSn, at 1.7 and 2.6 times the measured."}, "notes": ["BoltzTraP2 interpolated the bands from 4774 irreducible k-points. The sums over the Fermi surface are at 300 K, without spin–orbit coupling. The plasma frequency is Drude's, unscreened. All electrons are taken to have one mean free path λ, which isn't calculated. Correlations that make electrons heavier are left out."], "structure": {"cell": {"a": 7.552, "b": 4.412, "c": 7.743, "beta": 109.91}, "sites": [["La", "2e", 0.1284, 0.25, 0.3551], ["La", "2e", 0.2818, 0.25, 0.953], ["Ir", "2e", 0.8718, 0.25, 0.8944], ["Au", "2e", 0.6677, 0.25, 0.3393], ["Ga", "2e", 0.5468, 0.25, 0.6661]], "relaxed_in": "r²SCAN", "starting_structure": "a calculated one from the Alexandria database"}, "values": {"plasma_frequency_eV": 2.99, "rms_fermi_velocity_1e5_m_per_s": 3.17, "resistivity_times_mean_free_path_1e-16_ohm_m2": 19.1, "lowest_plasma_frequency_eV": 2.54, "highest_plasma_frequency_eV": 3.4, "resistivity_times_mean_free_path_along_best_axis_1e-16_ohm_m2": 15.7, "resistivity_times_mean_free_path_along_worst_axis_1e-16_ohm_m2": 24.6}, "ground_state": {"method": "r²SCAN", "program": "dft", "energy_above_hull_meV_per_atom": 73, "magnetic_order": "none"}, "notes_on_the_results": {"notes": ["The plasma frequency is 3.40 eV along b, 2.97 at 6° from c and 2.54 at 6° from the normal to the bc plane, with a root mean square of 2.99. On their own k-mesh, these sums have 0.83 states per eV and atom at the Fermi level.", "The resistivity times λ is 15.7 × 10⁻¹⁶ Ω m² along b, 18.8 at 7° from c and 24.6 at 7° from the normal to the bc plane, with a harmonic mean of 19.1."]}, "run_times": {"this_property": ["r²SCAN single point with band energies, 13 runs (10 atoms, 200 k-points): from 15 s (bands at 257 k-points) to 53 s (bands at 872 k-points) on 16 vCPUs (AMD EPYC), summing to 6.7 min.", "BoltzTraP2, band interpolation and Boltzmann transport, 4 runs (10 atoms, 7 bands): from 4 s (100 irreducible k-points) to 18 s (1,744 irreducible k-points) on 4 vCPUs (AMD EPYC), summing to 31 s.", "BoltzTraP2, band interpolation and Boltzmann transport (10 atoms, 7 bands, 4,774 irreducible k-points): 52 s on 32 vCPUs (Intel Xeon).", "Together these used 2.3 vCPU-hours."]}}